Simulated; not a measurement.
{"formula": "SrZn3Sn3", "space_group": "R-3m", "property": "relaxed structure and formation energy", "method": {"name": "r²SCAN", "program": "dft", "known_error": "On alloys and other crystals with few anions or none in our tests, it missed measured formation enthalpies by 0.05 eV per atom and volumes by 1.5% on average. Its competing phases and elements may have used any of our builds. Put on one zero, their energies agreed within 0.13 meV per atom in nine of ten, but about one magnetic run in fifty ended in another state."}, "notes": ["The values with spin–orbit coupling rest on a further run, with no atom moved. All the others leave it out.", "The hull is built from a list of measured and predicted phases of these elements, in the same method. Most of those were relaxed by a learned potential and then loosely by DFT, which in a few left the potential's cell as it was.", "The states at the Fermi level are averaged over about 0.1 eV.", "The formation energy is relative to fcc Sr (ferromagnetic in r²SCAN, unlike the real metal; the moments lower that metal by about 8 meV per Sr atom), hcp Zn and grey Sn.", "Our list of phases has no other structure of this formula, so none was compared.", "r²SCAN puts grey tin, the reference for Sn, about 0.1 eV per atom too far below white tin, the metal (against the real difference in Mehl et al., arXiv:2010.07168). So a metal's formation energy can be about 0.1 eV too high for each Sn atom, as our fit to measured intermetallics also finds, with a wide scatter. That changes its energy above the hull only where elemental Sn is a competing phase."], "structure": {"cell": {"a": 6.694, "c": 26.17}, "sites": [["Sr", "6c", 0, 0, 0.1991], ["Zn", "18h", 0.1288, 0.8712, 0.6863], ["Sn", "18h", 0.1587, 0.8413, 0.5791]], "relaxed_in": "r²SCAN", "before_relaxation": {"source": "a calculated one from the Alexandria database", "space_group": "R-3", "cell": {"a": 6.743, "c": 26.369}, "sites": [["Sr", "6c", 0, 0, 0.2], ["Zn", "18f", 0.0771, 0.5094, 0.3525], ["Sn", "18f", 0.0093, 0.4938, 0.2447]]}}, "values": {"formation_energy_eV_per_atom": -0.186, "energy_above_hull_meV_per_atom": 113, "cohesive_energy_eV_per_atom": 2.47, "band_gap_eV": 0.0, "states_at_fermi_level_per_eV_per_atom": 0.35, "unenhanced_sommerfeld_coefficient_mJ_per_K2_per_mol_of_atoms": 0.83, "density_g_per_cm3": 6.28, "volume_Å3_per_atom": 24.18, "magnetic_order": "none", "formation_energy_with_spin_orbit_eV_per_atom": -0.186, "band_gap_with_spin_orbit_eV": 0.0, "states_at_fermi_level_with_spin_orbit_per_eV_per_atom": 0.35, "dimensions_of_bonding": 3, "is_polar": false, "nearest_neighbours_Å": {"Zn–Zn": 2.59, "Zn–Sn": 2.83, "Sr–Zn": 3.35}, "neighbours": {"Sr": "3 Zn at 3.35 Å, 9 Sn (3 at 3.55 and 6 at 3.56 Å) and 3 Sr at 4.22 Å", "Zn": "4 Zn at 2.59 Å, 3 Sn (1 at 2.83 and 2 at 2.84 Å) and 1 Sr at 3.35 Å", "Sn": "3 Zn (1 at 2.83 and 2 at 2.84 Å), 4 Sn (2 at 3.19 and 2 at 3.51 Å) and 3 Sr (1 at 3.55 and 2 at 3.56 Å)"}, "lowest_mixture_of_other_formulas": [{"formula": "SrZn2Sn2", "space_group": "P2_1/m", "share_of_atoms": 0.648, "formation_energy_eV_per_atom": -0.401, "structure_is_from": "the Materials Project"}, {"formula": "Sr4Zn51", "space_group": "R-3", "share_of_atoms": 0.183, "formation_energy_eV_per_atom": -0.219, "structure_is_from": "the Materials Project"}, {"formula": "Sn", "share_of_atoms": 0.169}], "energy_above_that_mixture_meV_per_atom": 113}, "notes_on_the_results": {"notes": ["DFT reaches this structure both by itself and after a learned potential has taken the relaxation's first steps. No distortion of lower symmetry was looked for, except any that an order of spins or orbitals brings, so the crystal may be unstable against one.", "The crystal's relaxation began in space group R-3 with 14 atoms in the primitive cell, and ended within 0.03 Å of the higher symmetry of space group R-3m.", "No lower state came from starting with parallel spins."]}, "run_times": {"relaxation_and_ground_state": ["The learned potential PET-MAD, first guess at the structure, which DFT may not use (14 atoms): 12 s on 4 vCPUs (AMD EPYC).", "r²SCAN single point, 3 runs (14 atoms): from 12 s (108 k-points, light settings) to 38 s (32 k-points, spin-polarised) on 4 vCPUs (Intel Xeon), summing to 71 s.", "r²SCAN single point, 2 runs (14 atoms, 108 k-points, spin-polarised, light settings): 5 to 12 s each on 16 vCPUs (Intel Xeon).", "r²SCAN relaxation, 3 runs (14 atoms): from 12 s (49 k-points, 5 steps) to 36 s (196 k-points, 7 steps) on 16 vCPUs (Intel Xeon), summing to 77 s.", "r²SCAN single point with band energies (14 atoms, 196 k-points, bands at 112 k-points): 34 s on 16 vCPUs (Intel Xeon).", "r²SCAN single point with density of states (14 atoms, 81 k-points, 648-point k-mesh for the density of states): 25 s on 16 vCPUs (Intel Xeon).", "r²SCAN+SOC single point with density of states (14 atoms, 81 k-points, 648-point k-mesh for the density of states): 87 s on 16 vCPUs (Intel Xeon).", "Together these used 70 vCPU-minutes."]}}